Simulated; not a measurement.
{"formula": "Tl2MnV2Te6", "space_group": "C2/m", "property": "magnetic ground state among collinear orders", "method": {"name": "r²SCAN+rVV10", "program": "dft", "known_error": "On metals of V to Ni other than oxides and halides in our tests, it told rightly whether a magnet has a net moment or is an antiferromagnet in 82 of 96, made strong magnets' net moments 14% too large on average, and gave moments to 13 of 22 that have no magnetic order. Its competing phases and elements may have used any of our builds. Put on one zero, their energies agreed within 0.13 meV per atom in nine of ten, but about one magnetic run in fifty ended in another state."}, "notes": ["The moments are spins alone, and a site's is that within a sphere whose radius is about 0.4 of its atom's shortest bond.", "A label such as Te1 counts that element's sites, in the structure's order.", "The values with spin–orbit coupling rest on a further run, with no atom moved and the spins started along c. All the others leave it out.", "The polarisation is averaged over about 0.1 eV.", "Moments that are too large can reverse the polarisation's sign, as they do in iron.", "In our tests, without rVV10, r²SCAN made most magnetic metals' net moments too large, a few by over half. A weak moment can be several times too large, and even a large one may not be real."], "caution": "Some of these results are doubtful; see the notes after them.", "structure": {"cell": {"a": 6.964, "b": 11.782, "c": 8.213, "beta": 104.95}, "sites": [["Tl", "4g", 0, 0.1844, 0], ["Mn", "2c", 0, 0, 0.5], ["V", "4h", 0, 0.3478, 0.5], ["Te", "4i", 0.2637, 0, 0.2928], ["Te", "8j", 0.2198, 0.1694, 0.6857]], "relaxed_in": "r²SCAN+rVV10", "starting_structure": "a calculated one from the Alexandria database"}, "values": {"magnetic_order": "ferromagnetic", "kind_of_order_is_decided_in_this_method": true, "net_moment_μB_per_formula_unit": 7.18, "magnetisation_T": 0.26, "site_moments_μB": {"Mn": 3.85, "V": 2.09, "Te1": -0.19, "Te2": -0.16}, "spin_polarisation_at_fermi_level_percent": 69, "with_spin_orbit": {"sizes_of_spin_moments_μB": {"Mn": 3.86, "V": 2.11, "Te": 0.15}, "net_spin_moment_μB_per_formula_unit": 7.39}, "without_it_on_the_same_k_points": {"sizes_of_spin_moments_μB": {"Mn": 3.85, "V": 2.1, "Te": 0.16}, "net_spin_moment_μB_per_formula_unit": 7.31}, "list_of_orders": [{"order": "parallel spins", "energy_meV_per_magnetic_atom": 0}, {"order": "spins opposed in none of the V–V pairs at 3.58 Å, none of the Mn–V pairs at 4.09 Å and half of the Mn–Mn pairs at 8.23 Å", "energy_meV_per_magnetic_atom": 10.3}, {"order": "spins opposed in none of the V–V pairs at 3.58 Å, none of the Mn–V pairs at 4.09 Å and all of the Mn–Mn pairs at 8.23 Å", "energy_meV_per_magnetic_atom": 21}, {"order": "spins opposed in all of the V–V pairs at 3.58 Å, half of the Mn–V pairs at 4.09 Å and all of the Mn–Mn pairs at 8.23 Å", "energy_meV_per_magnetic_atom": 127}, {"order": "Mn opposed to V (spins opposed in none of the V–V pairs at 3.58 Å, all of the Mn–V pairs at 4.09 Å and none of the Mn–Mn pairs at 8.23 Å)", "energy_meV_per_magnetic_atom": 140}]}, "ground_state": {"method": "r²SCAN+rVV10", "program": "dft", "energy_above_hull_meV_per_atom": 63}, "notes_on_the_results": {"notes": ["By their coarse meshes of k-points, the list's energies can be several meV off.", "This is the lowest state found from 15 collinear starts. The list's distances and energies, per Mn or V atom, are from rougher runs with fewer k-points, on the structure relaxed from parallel spins. With the two compared states relaxed and with the full k-points, the best other state of short period (spins opposed in none of the V–V pairs at 3.58 Å, none of Mn–V at 4.09 Å and all of Mn–Mn at 8.23 Å) lies 18.1 meV per Mn or V atom higher. An order that turns over less often, as with two layers up and two down, or unevenly, as with one spin in four, lies closer to parallel spins, at +8.7 meV per Mn or V atom with the full k-points, but isn't counted as the best other state. The list leaves out further states, from +83 up."]}}